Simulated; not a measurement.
{"formula": "Mn2Co2NiRhGa2", "space_group": "P-4m2", "property": "Bader charges", "method": {"name": "r²SCAN, with Bader's analysis of the density", "program": "our DFT code", "known_error": "In our tests on over 100 crystals, our DFT code's and VASP's mean charges of an element differed by 0.01 e in the median, and by about 0.3 e at most, in perchlorates, where our DFT code's match a calculation with all the electrons."}, "notes": ["Sites are numbered by element in the order of the structure's list, and are given only where an element's atoms differ by 0.05 e or more.", "A Bader charge is not an oxidation state: in a salt it's usually smaller, and in an alloy it also counts how the atoms share the space.", "Our own script averages the atoms' charges, and gives any maximum of the density on a bond between two like atoms of a non-metal or metalloid to those atoms.", "Electrons between the atoms, as in an electride, count as an atom's unless the density has a maximum there.", "The remaining notes are on the crystal's structure and ground state.", "r²SCAN puts the magnetic metals Cr, Fe and Co too low in energy beside many of their compounds, so one that has been made can seem unstable, most of all where that element is among its competing phases.", "r²SCAN can give a metal moments that are too large, or that the real one lacks, and can choose the wrong order."], "values": {"mean_charges_e": {"Mn": 0.64, "Co": -0.22, "Ni": -0.5, "Rh": -0.94, "Ga": 0.29}, "charges_of_unlike_sites_e": {"Co1": -0.26, "Co2": -0.18}, "mean_basin_volumes_Å3": {"Mn": 10.4, "Co": 12.2, "Ni": 12.8, "Rh": 16.6, "Ga": 11.8}}, "structure": {"cell": {"a": 4.105, "c": 5.828}, "sites": [["Mn", "2g", 0, 0.5, 0.2428], ["Co", "1a", 0, 0, 0], ["Co", "1c", 0.5, 0.5, 0.5], ["Ni", "1b", 0.5, 0.5, 0], ["Rh", "1d", 0, 0, 0.5], ["Ga", "2g", 0, 0.5, 0.7564]], "relaxed_in": "r²SCAN", "starting_structure": "a calculated one from the Open Quantum Materials Database"}, "ground_state": {"method": "r²SCAN", "program": "our DFT code", "energy_above_hull_meV_per_atom": 25, "magnetic_order": "ferromagnetic"}, "run_times": {"this_property": ["Our DFT code, r²SCAN single point with Bader charges (8 atoms, 864 k-points, spin-polarised): 2.4 min on 4 vCPUs (AMD EPYC)."]}}